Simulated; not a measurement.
{"formula": "CsI", "space_group": "Pm-3m", "property": "the elastic constants, and the bulk, shear and Young's moduli", "method": {"name": "small strains, starting from the crystal as relaxed in LAK", "program": "VASP 6.6.1", "run_in": "LAK", "as_run": ["VASP strained the relaxed crystal, in LAK."], "in_general": "The cell is strained slightly along each independent direction, its atoms are relaxed, and the elastic constants are read from the stresses, in the ground state's own method and magnetic order. The moduli are Hill's means for a dense polycrystal at 0 K. They say how a perfect crystal gives at first, and nothing of when it yields or breaks. Our DFT code, VASP or ABINIT gives the forces and stresses, and our own scripts fit the constants to them. Outside our DFT code they also relax the atoms, and they correct VASP's stress for its cutoff."}, "notes": ["VASP strained the relaxed crystal, in LAK."], "values": {"bulk_modulus_in_GPa": 15, "shear_modulus_in_GPa": 8, "Young's_modulus_in_GPa": 20}, "structure": {"cell": {"a": 4.62}, "sites": [["Cs", "1a", 0, 0, 0], ["I", "1b", 0.5, 0.5, 0.5]], "relaxed_in": "LAK", "starting_structure": "a measured one from the Crystallography Open Database"}, "notes_on_the_results": {"notes": ["Elastic constants in GPa (atoms relaxed under strains of about 1%): C₁₁ = 27.1, C₁₂ = 8.8, C₄₄ = 7.4.", "A polycrystal, by Hill's mean: bulk modulus 14.9 GPa, shear modulus 8.0 GPa, Young's modulus 20.5 GPa, Poisson's ratio 0.27."]}, "run_times": {"this_calculation": ["The learned potential PET-OMat, finite-difference Hessian to precondition DFT's relaxation, 2 runs (2 atoms): 1 s each on 4 vCPUs (AMD EPYC).", "VASP, LAK relaxation in a fixed cell for the elastic constants, 2 runs (2 atoms, 256 k-points, 1 step): 53 to 58 s each on 4 vCPUs (Intel Xeon).", "Together these used 7.5 vCPU-minutes."]}}